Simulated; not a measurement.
{"material": "Cr₂N on 6H-SiC(0001)", "family": "contacts to silicon carbide", "design": {"semiconductor": "6H-SiC", "face": "(0001)", "contact": "Cr2N"}, "method": "Our DFT code. The contact is strained by up to 7% to fit the semiconductor's face, in up to eight orientations. For each, the learned potential PET-MAD searches where the two crystals end and how their outer atoms lie. Cells are ranked by its interface energy plus its energy for straining 1 nm of the contact. The lowest four, of those within 0.4 J/m² of the lowest, are relaxed in r²SCAN with PAW at 480 eV. Each alternates semiconductor and contact, with no vacuum and two interfaces, which are searched separately. Unless the face is polar, its barrier is the mean of the two. The electrostatic potential in the semiconductor's middle places the bulk's HSE06 band edges against r²SCAN's Fermi level, and the result is the mean over the cells. A cell's k-mesh is shifted to leave out the zone's centre and its other high-symmetry points, so that r²SCAN's narrow gap holds the Fermi level back less. VASP supplied the edges' small steps from the k-mesh to the true extrema, and the valence edge's rise by spin–orbit coupling.", "check_against_measurements": {"summary": "This method failed its comparison with measurements on such contacts. Against 8 published barriers of cleanly laid or reacted contacts on bare 6H-SiC, it was 0.39 eV off (root mean square), and 0.18 eV too high on average. Seven more, on oxygen-covered 3C-SiC, were 0.71 eV too low. Over all 15, the difference between two contacts was 0.51 eV off, which is worse than the 0.41 eV of predicting none, and had the right sign in only 12 of 23 pairs that differ by 0.2 eV or more. Most compounds, and interface energies, are unchecked. The calculated gaps are 0.11 to 0.14 eV under the measured ones in Hara's thesis (Kyoto University). So these values are this method's, and aren't known to be a real contact's.", "properties": {}}, "no_result": "1 of its 1 cells gave no result, as their electrons didn't reach self-consistency, their distances or energies were impossible, or their runs were lost.", "run_times": ["structure search with the learned potential PET-MAD, 2 runs (206 to 265 atoms): 1,046 to 1,436 s each on 16 vCPUs (AMD EPYC)."]}